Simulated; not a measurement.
{"formula": "Ca2Ir3Al9", "space_group": "C2/c", "property": "Mössbauer parameters", "of": {"nucleus": "193Ir"}, "method": {"name": "r²SCAN", "program": "dft", "known_error": "These runs use's own PAW data, which differ from the ground state's."}, "notes": ["Spin–orbit coupling is left out, which can move the gradients at and beside Ir. In our tests it moved some heavy elements' by next to nothing, and Bi's in Bi₂Se₃ by over half.", "Where the asymmetry is near 1, the signs and Vzz's axis say little."], "caution": "Some of these results are doubtful; see the notes after them.", "values": {"sites": {"Ir1": {"isomer_shift_mm_per_s": 0.56, "quadrupole_splitting_mm_per_s": -1.56, "Vzz_1e21_V_per_m2": -9.92, "asymmetry": 0.33, "Vzz_axis": "at 56° to its shortest bond (to Al)"}, "Ir2": {"isomer_shift_mm_per_s": 0.58, "quadrupole_splitting_mm_per_s": -0.81, "Vzz_1e21_V_per_m2": -4.65, "asymmetry": 0.88, "Vzz_axis": "at 88° to its shortest bond (to Al)"}}, "mean_isomer_shift_mm_per_s": 0.57}, "structure": {"cell": {"a": 13.059, "b": 7.494, "c": 10.579, "beta": 114.19}, "sites": [["Ca", "8f", 0.1685, 0.0833, 0.2493], ["Ir", "4c", 0.25, 0.25, 0], ["Ir", "8f", 0.0861, 0.2422, 0.5004], ["Al", "4e", 0, 0.3712, 0.25], ["Al", "8f", 0.0606, 0.0866, 0.9312], ["Al", "8f", 0.099, 0.4171, 0.052], ["Al", "8f", 0.1035, 0.3144, 0.7483], ["Al", "8f", 0.2259, 0.4182, 0.4342]], "relaxed_in": "r²SCAN", "starting_structure": "a calculated one from the Alexandria database"}, "ground_state": {"method": "r²SCAN", "program": "dft", "energy_above_hull_meV_per_atom": 0, "magnetic_order": "none"}, "notes_on_the_results": {"notes": ["The parameters are for atoms at rest. Velocities are for the γ ray of 73 keV. The splitting has the sign of eQVzz, for the ground level's tabulated quadrupole moment Q of +751 mb (Stone, IAEA, INDC(NDS)-0833, 2021). A site's number counts its element's sites in the structure's order.", "At Ir1, a coarser mesh of k-points changes the quadrupole splitting by 0.09 mm/s.", "At Ir2, a coarser mesh of k-points changes the quadrupole splitting by 0.07 mm/s.", "By Löwdin's projections in the DFT code, Ir1's d orbitals hold 8.21 electrons, and dxy + dx²−y² − (dxz + dyz)/2 − dz² is +0.05, with z along the axis of Vzz; Ir2's d orbitals hold 8.20 electrons, and dxy + dx²−y² − (dxz + dyz)/2 − dz² is +0.03, with z along the axis of Vzz. These counts move charge from anions to cations, so they compare only between sites with like neighbours, and to about 0.03 electron. A positive imbalance makes Vzz more positive, but uneven p orbitals, which aren't counted, often outweigh it.", "The isomer shift is against Ir metal, from the density at the nucleus by a straight line that is fitted to the measured shifts of 7 sites. So few sites make the known error itself unsure, and five of them are complex ions, which we calculated in salts of our own choice."]}, "run_times": {"this_property": ["r²SCAN single point with electric field gradients (28 atoms, 240 k-points): 2.3 min on 4 vCPUs (Intel Xeon).", "r²SCAN single point with electric field gradients on a coarser k-mesh as a check (28 atoms, 144 k-points): 41 s on 4 vCPUs (Intel Xeon).", "r²SCAN single point (28 atoms, 200 k-points): 31 s on 16 vCPUs (Intel Xeon).", "Together these used 20 vCPU-minutes."]}}